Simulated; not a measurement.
{"material": "amorphous SiO₂/largely crystalline HfO₂ with an oxide layer of 75% Ge and 25% Ca", "family": "dipole layers between amorphous silica and largely crystalline hafnia", "design": {"dopant": "Ge", "codopant": "Ca", "share": 25}, "added_cations_1e14_per_cm2": {"Ca": 1.81, "Ge": 5.44}, "method": "Learned potentials made this structure. NEP89 quenched the two films, and PET-MAD relaxed them, and then, with every mass set to 25 u, melted the middle of the stack at 5000 K, held it at 3200 K for 4.5 ps, cooled it to 1400 K in 9 ps and then to 100 K, and relaxed it. r²SCAN at 500 eV (PAW, Γ point, dipole correction) then relaxed it for up to 12 steps, towards 0.12 eV/Å. Atoms tagged 0 stayed where the potentials put them, and those tagged 2 moved as one body. The undoped stacks' and crystalline oxides' values were calculated beforehand in the DFT code, with the same PAW files. A threshold shift is the vacuum step of a blank, which is the same stack with a layer of HfO₂, less this stack's.", "check_against_measurements": "This method missed its check: for six elements, differences between mean shifts were 0.32 V off, where 0.25 was allowed and predicting no change gives 0.44. That supports a large change's direction, and not its size. The other quantities are unchecked. No measured shift was compared for Ca. No measured shift was compared for Ge.", "limits": "There is no silicon channel, gate metal or fixed charge, and the layer was put at the interface by hand. The potentials have no explicit long-range electrostatics. PET-MAD's energies favour large dipoles more than r²SCAN's do, so it probably exaggerates differences between layers. The slab's free faces can set its gap. The melt's height is fixed by an assumed volume for each oxide, which the added thickness mostly repeats.", "note": "This is one small glass. Its step scatters from glass to glass by 0.6 to 1.2 V, depending on the layer, so only the mean of many is a prediction. A state's shares are as the DFT code divides it among the atoms, and another division would give other shares.", "zero_of_the_shifts": "The blank only adds HfO₂ to HfO₂, which should shift nothing, yet its vacuum step lies 0.26 ± 0.05 V from that of the stack with no layer, for an unknown cause. So the zero of these shifts is unsure by about that much, and those from the blank were mostly more negative than the measured ones. This layer's mean shift is negative from the blank and positive from the stack with no layer, so the calculation doesn't show which way it moves a threshold.", "threshold_shift_of_all_cells_V": {"mean": -0.26, "standard_error": 0.087, "cells": 128, "mean_from_the_stack_with_no_layer": 0.005}, "r2SCAN": {"vacuum_step_hafnia_less_silica_eV": -2.126, "slab_gap_eV": 3.733, "highest_filled_state_shares": {"Si": 0.04, "O": 0.94, "Hf": 0.0, "Ge": 0.0, "Ca": 0.02}, "lowest_empty_state_shares": {"Si": 0.0, "O": 0.39, "Hf": 0.61, "Ge": 0.0, "Ca": 0.0}, "threshold_shift_V": 0.285, "largest_force_left_eV_per_angstrom": 0.059, "dopants": {"Ca": {"effective_coordination_number": 3.65, "oxygen_bond_angstrom": 2.286, "share_of_its_oxygens_on_Si": 0.33, "share_of_its_oxygens_on_Hf": 0.56}, "Ge": {"effective_coordination_number": 3.98, "oxygen_bond_angstrom": 1.751, "share_of_its_oxygens_on_Si": 0.21, "share_of_its_oxygens_on_Hf": 0.58}}, "Si_O_Si_bridges": 45, "oxygens_on_one_Si": 6, "O_O_bonds": 0}, "structure_from_the_learned_potentials": {"cell_angstrom": [10.5, 10.5, 29.0], "elements": "Si O O O O Si Si O O O Si O Si O O Si Si O Si Si O O O O O O O Si O O Si O O O O O O O Si O Si Si O O Si O Si O O O O Si O O O O Si O O O Si O O Si O O Si O O Si Si Si O O O O Hf O O Hf Hf O O O O O Hf O O O O O Hf O O O Hf O O O O O O Hf O O Hf Hf Hf O O O O O Hf O O Hf Hf Hf O O Hf O O Hf O O O O Hf Hf O O Hf O Hf O Hf Hf O Hf Hf O O O O Ge Ca O O O O O Ge Ca Ge Ge O O O O Ge O Ge O", "tags": "1111101001001000110101010100110100111100100110101001001000011110010110111121112112111211121211222122111121221212211111122222212121221122221222221111111111111111111111", "positions_angstrom": [[7.002, 4.65, 12.109], [7.139, 8.471, 13.032], [3.893, 6.325, 9.839], [9.077, 9.962, 12.115], [7.258, 6.563, 15.125], [1.683, 9.349, 5.936], [9.165, 6.864, 9.616], [3.358, 4.165, 8.532], [4.925, 0.256, 5.693], [8.386, 7.974, 10.538], [9.61, 0.079, 6.12], [5.833, 0.377, 8.16], [2.924, 2.131, 12.659], [0.012, 7.313, 8.812], [5.95, 8.423, 5.364], [5.747, 9.278, 8.43], [7.784, 2.396, 10.057], [1.914, 3.364, 12.412], [7.364, 8.308, 6.208], [4.873, 1.543, 10.869], [2.105, 6.207, 7.779], [8.413, 5.128, 12.803], [8.967, 1.576, 5.942], [10.241, 1.364, 13.437], [4.511, 8.769, 7.485], [5.69, 8.821, 9.936], [7.072, 8.589, 7.791], [4.584, 9.181, 5.891], [7.608, 1.27, 13.451], [3.136, 9.388, 10.292], [1.116, 0.447, 8.241], [4.391, 2.548, 12.046], [8.209, 4.13, 6.632], [3.106, 8.949, 5.213], [9.512, 7.458, 12.839], [3.362, 5.557, 12.292], [6.33, 1.73, 10.248], [4.947, 0.096, 11.636], [8.014, 2.541, 6.864], [8.266, 6.064, 8.533], [8.464, 8.505, 12.093], [0.682, 6.831, 7.408], [0.907, 7.991, 6.329], [1.28, 8.965, 12.108], [4.542, 9.165, 11.019], [1.533, 2.036, 8.226], [8.872, 1.022, 12.532], [8.243, 2.182, 8.436], [1.688, 5.069, 10.325], [2.145, 10.183, 7.248], [6.48, 2.259, 6.456], [1.839, 10.02, 11.084], [10.131, 0.107, 7.678], [10.202, 5.732, 6.752], [6.29, 4.131, 13.513], [7.892, 6.78, 6.039], [8.597, 5.654, 6.983], [3.987, 2.076, 7.266], [8.492, 9.428, 5.8], [9.667, 5.782, 10.694], [1.931, 4.887, 11.935], [5.952, 5.766, 11.546], [7.445, 3.857, 10.758], [5.31, 1.259, 6.897], [0.48, 10.253, 5.242], [3.715, 1.786, 9.741], [3.064, 2.584, 8.464], [0.979, 10.494, 9.785], [4.473, 7.865, 11.957], [2.675, 5.5, 9.099], [4.45, 6.352, 11.378], [9.703, 5.926, 12.283], [9.09, 2.001, 16.018], [5.644, 3.055, 18.858], [1.926, 9.252, 21.973], [0.002, 9.878, 15.574], [7.206, 9.198, 18.206], [5.497, 8.143, 17.965], [8.924, 9.252, 21.972], [3.804, 9.392, 17.935], [1.912, 6.587, 19.705], [3.676, 8.926, 23.786], [5.385, 5.48, 18.167], [3.181, 7.939, 16.727], [0.135, 0.096, 20.237], [1.921, 1.279, 21.772], [9.996, 3.305, 17.316], [0.197, 5.444, 20.184], [3.63, 5.292, 20.133], [5.425, 4.0, 21.972], [3.47, 3.17, 16.7], [8.926, 4.004, 21.975], [5.385, 6.893, 19.616], [0.36, 2.271, 18.822], [3.674, 1.233, 23.726], [0.174, 6.485, 23.737], [3.676, 10.364, 22.255], [7.188, 7.921, 19.837], [7.175, 6.484, 23.731], [1.926, 4.003, 21.97], [0.434, 7.415, 16.345], [7.177, 0.304, 20.065], [3.69, 0.003, 20.028], [5.263, 1.296, 19.661], [0.178, 3.674, 23.785], [8.996, 10.386, 18.087], [5.425, 7.779, 23.362], [0.174, 10.366, 22.256], [7.113, 4.317, 18.258], [7.174, 3.674, 23.787], [0.438, 4.541, 16.094], [0.174, 8.927, 23.785], [8.923, 1.28, 21.775], [3.301, 2.435, 19.42], [3.84, 4.102, 18.392], [5.587, 0.161, 18.081], [2.234, 5.548, 17.889], [9.023, 1.168, 19.623], [9.031, 6.588, 19.522], [8.924, 7.78, 23.363], [8.926, 6.531, 21.778], [3.676, 6.483, 23.734], [5.424, 2.528, 23.361], [5.422, 1.279, 21.776], [0.174, 1.233, 23.728], [1.834, 1.014, 19.592], [7.173, 8.925, 23.786], [2.359, 6.367, 14.894], [5.423, 6.527, 21.778], [8.734, 7.859, 17.878], [8.925, 2.528, 23.361], [1.924, 7.781, 23.366], [9.031, 5.066, 18.065], [7.249, 5.362, 20.05], [0.175, 5.118, 22.263], [5.426, 9.25, 21.97], [3.676, 5.117, 22.261], [7.176, 1.232, 23.733], [10.476, 8.973, 17.546], [7.176, 5.116, 22.26], [1.924, 6.531, 21.781], [1.925, 2.528, 23.358], [7.176, 10.366, 22.259], [3.675, 3.674, 23.786], [6.931, 3.898, 16.227], [2.294, 0.851, 11.937], [3.574, 0.311, 16.463], [10.312, 1.059, 15.153], [0.882, 8.225, 14.055], [3.524, 7.857, 19.545], [8.895, 1.769, 11.063], [4.738, 5.464, 15.54], [0.693, 5.559, 12.773], [1.1, 1.895, 16.072], [2.865, 1.764, 15.898], [6.906, 1.406, 15.436], [3.933, 7.007, 15.467], [6.366, 5.042, 15.029], [7.144, 9.409, 15.921], [3.218, 1.864, 14.214], [0.372, 7.788, 19.216], [8.281, 2.659, 18.526], [6.698, 8.206, 14.728], [4.93, 8.144, 14.617], [1.373, 5.955, 16.344], [1.734, 10.009, 18.219]]}, "structure_after_r2SCAN": {"cell_angstrom": [10.5, 10.5, 29.0], "elements": "Si O O O O Si Si O O O Si O Si O O Si Si O Si Si O O O O O O O Si O O Si O O O O O O O Si O Si Si O O Si O Si O O O O Si O O O O Si O O O Si O O Si O O Si O O Si Si Si O O O O Hf O O Hf Hf O O O O O Hf O O O O O Hf O O O Hf O O O O O O Hf O O Hf Hf Hf O O O O O Hf O O Hf Hf Hf O O Hf O O Hf O O O O Hf Hf O O Hf O Hf O Hf Hf O Hf Hf O O O O Ge Ca O O O O O Ge Ca Ge Ge O O O O Ge O Ge O", "tags": "1111101001001000110101010100110100111100100110101001001000011110010110111121112112111211121211222122111121221212211111122222212121221122221222221111111111111111111111", "positions_angstrom": [[6.981, 4.626, 12.034], [7.063, 8.494, 12.915], [3.899, 6.323, 9.817], [9.084, 9.938, 12.08], [7.169, 6.531, 14.958], [1.683, 9.349, 5.936], [9.161, 6.87, 9.594], [3.358, 4.165, 8.532], [4.925, 0.256, 5.693], [8.372, 7.989, 10.482], [9.61, 0.079, 6.12], [5.833, 0.377, 8.16], [2.861, 2.114, 12.571], [0.012, 7.313, 8.812], [5.95, 8.423, 5.364], [5.747, 9.278, 8.43], [7.768, 2.379, 10.022], [1.868, 3.363, 12.358], [7.364, 8.308, 6.208], [4.862, 1.52, 10.863], [2.105, 6.207, 7.779], [8.391, 5.059, 12.766], [8.967, 1.576, 5.942], [10.214, 1.38, 13.34], [4.511, 8.769, 7.485], [5.703, 8.834, 9.943], [7.072, 8.589, 7.791], [4.584, 9.181, 5.891], [7.574, 1.258, 13.312], [3.144, 9.382, 10.246], [1.116, 0.447, 8.241], [4.344, 2.542, 12.008], [8.209, 4.13, 6.632], [3.106, 8.949, 5.213], [9.427, 7.432, 12.803], [3.35, 5.541, 12.259], [6.338, 1.683, 10.278], [4.905, 0.083, 11.655], [8.014, 2.541, 6.864], [8.266, 6.064, 8.533], [8.423, 8.504, 12.03], [0.682, 6.831, 7.408], [0.907, 7.991, 6.329], [1.281, 8.911, 12.036], [4.533, 9.159, 11.003], [1.533, 2.036, 8.226], [8.863, 1.008, 12.436], [8.243, 2.182, 8.436], [1.665, 5.094, 10.307], [2.145, 10.183, 7.248], [6.48, 2.259, 6.456], [1.829, 9.985, 11.029], [10.131, 0.107, 7.678], [10.202, 5.732, 6.752], [6.243, 4.057, 13.395], [7.892, 6.78, 6.039], [8.597, 5.654, 6.983], [3.987, 2.076, 7.266], [8.492, 9.428, 5.8], [9.631, 5.778, 10.673], [1.904, 4.895, 11.911], [5.952, 5.781, 11.516], [7.412, 3.849, 10.681], [5.31, 1.259, 6.897], [0.48, 10.253, 5.242], [3.723, 1.769, 9.723], [3.064, 2.584, 8.464], [0.95, 10.451, 9.757], [4.443, 7.854, 11.932], [2.675, 5.5, 9.099], [4.44, 6.346, 11.352], [9.655, 5.902, 12.258], [8.948, 1.947, 15.876], [5.489, 2.989, 18.676], [1.769, 9.181, 21.764], [-0.128, 9.838, 15.429], [7.062, 9.135, 18.0], [5.349, 8.075, 17.772], [8.768, 9.181, 21.763], [3.657, 9.329, 17.762], [1.754, 6.526, 19.501], [3.52, 8.854, 23.577], [5.239, 5.421, 17.969], [3.033, 7.89, 16.544], [-0.022, 0.023, 20.035], [1.765, 1.208, 21.563], [9.841, 3.262, 17.15], [0.05, 5.365, 19.978], [3.47, 5.224, 19.939], [5.268, 3.929, 21.763], [3.334, 3.179, 16.502], [8.769, 3.932, 21.766], [5.24, 6.828, 19.415], [0.2, 2.21, 18.652], [3.518, 1.162, 23.517], [0.017, 6.414, 23.527], [3.52, 10.293, 22.046], [7.042, 7.848, 19.635], [7.019, 6.412, 23.522], [1.77, 3.932, 21.761], [0.311, 7.346, 16.182], [7.023, 0.238, 19.871], [3.536, -0.07, 19.828], [5.106, 1.221, 19.455], [0.021, 3.603, 23.576], [8.851, 10.323, 17.901], [5.268, 7.708, 23.153], [0.018, 10.295, 22.047], [6.959, 4.249, 18.094], [7.017, 3.603, 23.578], [0.279, 4.482, 15.904], [0.018, 8.856, 23.576], [8.766, 1.209, 21.566], [3.151, 2.346, 19.197], [3.7, 4.04, 18.222], [5.448, 0.093, 17.887], [2.084, 5.481, 17.702], [8.869, 1.103, 19.42], [8.888, 6.529, 19.32], [8.768, 7.709, 23.153], [8.77, 6.46, 21.569], [3.52, 6.412, 23.525], [5.268, 2.457, 23.152], [5.266, 1.208, 21.566], [0.018, 1.162, 23.519], [1.669, 0.936, 19.384], [7.017, 8.854, 23.577], [2.258, 6.291, 14.738], [5.266, 6.456, 21.569], [8.59, 7.791, 17.684], [8.769, 2.457, 23.152], [1.768, 7.71, 23.156], [8.869, 5.019, 17.883], [7.086, 5.294, 19.868], [0.019, 5.047, 22.054], [5.27, 9.179, 21.761], [3.519, 5.046, 22.051], [7.019, 1.161, 23.523], [10.321, 8.905, 17.364], [7.019, 5.044, 22.051], [1.767, 6.46, 21.572], [1.769, 2.457, 23.149], [7.02, 10.295, 22.049], [3.518, 3.603, 23.576], [6.824, 3.86, 16.07], [2.232, 0.843, 11.847], [3.405, 0.299, 16.375], [10.195, 1.024, 15.037], [0.816, 8.203, 13.962], [3.372, 7.783, 19.353], [8.914, 1.766, 10.988], [4.636, 5.42, 15.332], [0.652, 5.558, 12.739], [0.967, 1.853, 15.974], [2.726, 1.744, 15.77], [6.773, 1.415, 15.244], [3.824, 6.957, 15.308], [6.276, 5.015, 14.878], [7.041, 9.366, 15.781], [3.139, 1.765, 14.109], [0.209, 7.721, 19.046], [8.128, 2.603, 18.346], [6.593, 8.172, 14.588], [4.828, 8.14, 14.524], [1.238, 5.878, 16.15], [1.574, 9.908, 18.047]]}, "run_times": ["melt and quench of 2 cells with the learned potential PET-MAD, 64 runs (166 atoms): 2,285 to 4,811 s each on 4 vCPUs (AMD EPYC, Intel Xeon).", "r²SCAN relaxation, 128 runs (166 atoms): 95 to 694 s each on 16 vCPUs (AMD EPYC, Intel Xeon).", "HSE06 single point, 4 runs (166 atoms): 393 to 558 s each on 16 vCPUs (AMD EPYC)."]}